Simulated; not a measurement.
{"formula": "TiV3Ge2C2", "space_group": "P3m1", "property": "magnetic moments under pressure", "method": {"name": "r²SCAN, from cells of slightly less and more volume with the shape and atoms relaxed, at 0 K", "program": "dft", "known_error": "In our tests of r²SCAN on three strongly magnetic metals, the net moment's fall with pressure was within 12% of the measured one in two of them, but three times too small in YFe₂, and in 29 crystals whose d ln m/d ln V was 1 or more, another meta-GGA found no magnetic order in half, and typically differed by a factor of two in the rest."}, "caution": "The crystal's structure or ground state is in some doubt; see the notes after the results.", "structure": {"cell": {"a": 3.02, "c": 12.25}, "sites": [["Ti", "1a", 0, 0, 0], ["V", "1a", 0, 0, 0.3283], ["V", "1b", "1/3", "2/3", 0.5013], ["V", "1b", "1/3", "2/3", 0.8165], ["Ge", "1a", 0, 0, 0.6586], ["Ge", "1b", "1/3", "2/3", 0.1693], ["C", "1c", "2/3", "1/3", 0.4145], ["C", "1c", "2/3", "1/3", 0.904]], "relaxed_in": "r²SCAN", "starting_structure": "a calculated one from the Open Quantum Materials Database"}, "values": {"log_moment_slope_with_log_volume": 7.37, "hydrostatic_bulk_modulus_GPa": 187}, "ground_state": {"method": "r²SCAN", "program": "dft", "energy_above_hull_meV_per_atom": 5, "magnetic_order": "antiferromagnetic", "kind_of_order_is_decided_in_this_method": false}, "notes_on_the_results": {"notes": ["With 2% less and more volume (steps of 0.02 in ln V), and the shape and atoms relaxed, in the same magnetic order, the pressure changes by +3.92 and −3.55 GPa, which is a bulk modulus of 187 GPa. Each 1% of volume changes a by 0.36% and c by 0.29%.", "The integral of the spin density's size, which is 0.09 μB per atom, changes by −12.46% when squeezed and by +17.03% when stretched, so d ln m/d ln V is 7.37.", "The remaining notes are on the crystal's structure and ground state.", "The magnetic order is undecided, since the lowest states are too close to rank with confidence. DFT often gives a metal weak moments that the real one lacks, so this one's may not be real."]}, "run_times": {"this_property": ["r²SCAN relaxation in a fixed cell, 7 runs (16 atoms, 512 k-points, spin-polarised): from 30 s to 59 s (both of those: 4 steps) on 16 vCPUs (AMD EPYC), summing to 4.4 min."]}}